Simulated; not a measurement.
{"material": "Pt₅Ga₃ on SiGe(001)", "family": "metallic compounds on silicon and germanium", "design": {"semiconductor": "SiGe", "face": "(001)", "contact": "Pt5Ga3"}, "name": "Pt₅Ga₃ on SiGe(001)", "semiconductor": "SiGe", "semiconductor_face": "(001)", "contact": "Pt5Ga3", "contact_structure": "relaxed from COD 1523253", "contact_space_group": "Cmmm", "spin": "none, so any magnetic order is left out", "terminating_element": null, "segregated_element": null, "method": "Periodic cells of alternating semiconductor and contact, each with two interfaces and its own orientation of the contact, which takes the strain. The learned potential PET-MAD chose each cell's endings and arrangement. Our DFT code then relaxed all but the semiconductor's middle in r²SCAN (PAW, 480 eV). A barrier joins r²SCAN's Fermi level to the bulk's HSE06 band edges through the electrostatic potential in that middle, with spin–orbit coupling in the valence edge. It and the interface energy are means of the cell's two interfaces. The interface energy is against the bulk semiconductor and the strained contact, whose strain energy is the learned potential's, at the chemical potentials given, which are in the middle of any range that is left free, and against the pure element for any added atoms. That with no reservoir has each cell at the potentials that favour it least, of those that the two crystals allow. A relaxation has settled once its forces are under 0.12 eV/Å and the next step promises under 0.03 eV, or once they are under 0.35 eV/Å and two steps have gained under 0.03 eV.", "check_against_measurements": {"summary": "This method failed its comparison with measurements on such contacts. Against published barriers of 12 compound contacts on Si and Ge, half of them sputtered nitrides and most with one reading, it was 0.30 eV off (root mean square). The difference between two contacts was 0.36 eV off, which is worse than the 0.26 eV of predicting none, and had the right sign in only 7 of 18 pairs that differ by 0.2 eV or more. Three of the nitrides, including the worst miss, had an amorphous layer at the interface, which the calculation lacks, but it fails without them too. SiGe and interface energies are unchecked. So these values are this method's, and aren't known to be a real contact's.", "properties": {}}, "notes": ["every interface is clean and at 0 K; the search lets the outer 3 to 4 Å of each crystal mix, which for a reactive metal can take up most or all of the contact, as that may be only 11 Å thick", "the search is short and can miss the lowest arrangement, and the barriers have no image lowering or band bending", "the k-mesh is shifted to leave out the zone's centre, so states at a band's very edge aren't sampled; a negative barrier means that the Fermi level lies in the band, and its size is rough", "VASP supplied the band edges' small steps from the k-mesh to the true extrema, and the spin–orbit shift", "SiGe is an ordered crystal, which stands for the alloy with equal parts"], "caution": "Some of these results are doubtful; see the notes after them.", "electron_barrier_eV": 0.83, "hole_barrier_eV": 0.2, "hse06_band_gap_eV": 1.03, "interface_energy_J_per_m2": -0.01, "interface_energy_with_no_reservoir_J_per_m2": 0.29, "values_are": "means over the cells", "cells_without_a_result": 0, "barrier_standard_error_eV": 0.08, "barrier_standard_error_is": "from the difference between a cell's two interfaces", "chemical_potentials_against_the_elements_eV": {"Si": 0.01, "Ge": 0.01, "Pt": -0.47, "Ga": -0.79}, "cells": [{"contact_face": "(100)", "contact_strains_percent": [-0.9, -2.3], "area_angstrom2": 61.5, "formula": "Ga18Ge32Pt38Si36", "electron_barrier_eV": 0.83, "hole_barrier_eV": 0.2, "interface_energy_J_per_m2": -0.2, "rough_electron_barriers_at_the_semiconductors_upper_and_lower_faces_from_the_field_in_its_middle_eV": [0.58, 1.09], "k_mesh": [4, 4, 1], "largest_force_eV_per_angstrom": 0.05, "relaxation_settled": true, "thickest_mixed_layer_angstrom": 2.7, "contact_atoms": 56, "contact_atoms_over_3.6_angstrom_from_the_semiconductors": 28, "structure_from_the_learned_potential": {"lattice_angstrom": [[7.841, 0.0, 0.0], [0.0, 7.841, 0.0], [3.894, 3.553, 36.793]], "species": ["Ga", "Ga", "Ga", "Ga", "Ga", "Ga", "Pt", "Pt", "Pt", "Pt", "Pt", "Si", "Si", "Pt", "Si", "Ge", "Si", "Ge", "Pt", "Ge", "Pt", "Pt", "Pt", "Ge", "Si", "Si", "Si", "Si", "Ge", "Ge", "Ge", "Ge", "Si", "Si", "Si", "Si", "Ge", "Ge", "Ge", "Ge", "Si", "Si", "Si", "Si", "Ge", "Ge", "Ge", "Ge", "Si", "Si", "Si", "Si", "Ge", "Ge", "Ge", "Ge", "Si", "Si", "Si", "Si", "Ge", "Ge", "Ge", "Ge", "Si", "Si", "Si", "Si", "Ge", "Ge", "Ge", "Ge", "Si", "Si", "Si", "Si", "Ge", "Ge", "Ge", "Ge", "Si", "Si", "Si", "Si", "Pt", "Pt", "Pt", "Pt", "Pt", "Pt", "Pt", "Pt", "Pt", "Pt", "Ga", "Ga", "Ga", "Ga", "Ga", "Ga", "Pt", "Pt", "Pt", "Pt", "Pt", "Pt", "Pt", "Pt", "Ga", "Ga", "Pt", "Pt", "Ga", "Ga", "Ga", "Ga", "Pt", "Pt", "Pt", "Pt", "Pt", "Pt", "Pt", "Pt"], "cartesian_positions_angstrom": [[2.173, 5.77, -15.52], [2.187, 2.763, -15.48], [5.705, 2.716, -15.326], [5.774, 5.65, -15.282], [3.715, 0.273, -15.188], [0.102, 0.362, -15.146], [0.241, 4.317, -14.662], [5.769, 7.846, -13.871], [3.632, 2.17, -13.472], [3.502, 6.17, -13.411], [5.712, 4.115, -13.146], [1.046, 6.043, -13.118], [1.258, 2.788, -13.018], [0.278, 0.552, -12.543], [5.938, 1.79, -12.224], [2.693, 0.284, -12.11], [5.819, 6.323, -12.029], [4.059, 3.895, -11.303], [1.729, 4.549, -11.411], [7.234, 3.934, -11.02], [4.147, 1.566, -10.52], [3.882, 6.312, -10.521], [7.667, 6.395, -10.444], [0.11, 1.054, -10.043], [5.9, 1.951, -9.032], [2.205, 1.842, -9.073], [1.882, 5.951, -9.122], [5.756, 6.09, -9.074], [1.951, 3.906, -7.747], [5.89, 4.014, -7.725], [5.856, 0.062, -7.527], [1.992, 7.817, -7.575], [3.911, 3.925, -6.309], [3.913, -0.0, -6.189], [0.006, 3.923, -6.301], [0.012, 0.002, -6.222], [3.921, 5.881, -4.852], [3.921, 1.96, -4.852], [0.0, 5.881, -4.852], [0.0, 1.96, -4.852], [5.881, 1.96, -3.465], [5.881, 5.881, -3.465], [1.96, 1.96, -3.465], [1.96, 5.881, -3.465], [5.881, 3.921, -2.079], [5.881, 0.0, -2.079], [1.96, 3.921, -2.079], [1.96, 0.0, -2.079], [0.0, 0.0, -0.693], [0.0, 3.921, -0.693], [3.921, 0.0, -0.693], [3.921, 3.921, -0.693], [0.0, 1.96, 0.693], [0.0, 5.881, 0.693], [3.921, 1.96, 0.693], [3.921, 5.881, 0.693], [1.96, 5.881, 2.079], [1.96, 1.96, 2.079], [5.881, 5.881, 2.079], [5.881, 1.96, 2.079], [1.96, 0.0, 3.465], [1.96, 3.921, 3.465], [5.881, 0.0, 3.465], [5.881, 3.921, 3.465], [3.921, 3.921, 4.852], [3.921, 0.0, 4.852], [7.841, 3.921, 4.852], [7.841, 0.0, 4.852], [3.933, 5.884, 6.246], [3.908, 1.955, 6.246], [7.832, 5.883, 6.247], [7.853, 1.956, 6.246], [5.879, 1.947, 7.616], [1.962, 5.886, 7.619], [5.881, 5.852, 7.672], [1.96, 1.981, 7.674], [5.875, 3.868, 9.022], [1.96, 3.962, 9.025], [5.885, 7.849, 9.018], [1.958, 7.823, 9.019], [3.918, 3.916, 10.477], [7.833, 3.914, 10.462], [3.917, 7.837, 10.514], [7.837, 7.836, 10.53], [5.866, 0.545, 11.761], [1.966, 7.282, 11.756], [3.408, 2.012, 11.831], [0.505, 2.018, 11.814], [4.429, 5.82, 11.831], [7.327, 5.81, 11.817], [1.951, 4.444, 12.161], [5.884, 3.385, 12.173], [7.84, 7.835, 13.752], [3.912, 7.837, 13.842], [3.909, 3.921, 13.777], [7.843, 3.916, 13.802], [5.864, 6.182, 14.007], [1.968, 1.665, 14.003], [1.974, 6.165, 14.074], [5.853, 1.658, 14.076], [1.982, 3.895, 15.439], [5.85, 3.947, 15.409], [7.844, 5.874, 15.738], [3.901, 5.873, 15.905], [7.829, 1.961, 15.72], [3.925, 1.972, 15.902], [1.935, 7.856, 16.138], [5.892, 7.832, 16.156], [1.983, 2.254, 17.775], [5.865, 2.255, 17.726], [7.839, 3.9, 17.63], [3.894, 3.932, 17.907], [1.969, 5.581, 17.777], [5.865, 5.567, 17.713], [7.858, 7.841, 17.722], [3.885, 7.848, 17.715], [1.982, 7.799, 19.326], [5.847, 7.823, 19.221], [7.895, 1.921, 19.578], [3.861, 1.922, 19.924], [7.836, 5.879, 19.556], [3.891, 5.897, 20.016], [1.898, 3.933, 20.065], [5.864, 3.888, 19.943]]}, "structure_relaxed_in_r2scan": {"lattice_angstrom": [[7.841, 0.0, 0.0], [0.0, 7.841, 0.0], [3.933, 3.551, 36.75]], "species": ["Ga", "Ga", "Ga", "Ga", "Ga", "Ga", "Pt", "Pt", "Pt", "Pt", "Pt", "Si", "Si", "Pt", "Si", "Ge", "Si", "Ge", "Pt", "Ge", "Pt", "Pt", "Pt", "Ge", "Si", "Si", "Si", "Si", "Ge", "Ge", "Ge", "Ge", "Si", "Si", "Si", "Si", "Ge", "Ge", "Ge", "Ge", "Si", "Si", "Si", "Si", "Ge", "Ge", "Ge", "Ge", "Si", "Si", "Si", "Si", "Ge", "Ge", "Ge", "Ge", "Si", "Si", "Si", "Si", "Ge", "Ge", "Ge", "Ge", "Si", "Si", "Si", "Si", "Ge", "Ge", "Ge", "Ge", "Si", "Si", "Si", "Si", "Ge", "Ge", "Ge", "Ge", "Si", "Si", "Si", "Si", "Pt", "Pt", "Pt", "Pt", "Pt", "Pt", "Pt", "Pt", "Pt", "Pt", "Ga", "Ga", "Ga", "Ga", "Ga", "Ga", "Pt", "Pt", "Pt", "Pt", "Pt", "Pt", "Pt", "Pt", "Ga", "Ga", "Pt", "Pt", "Ga", "Ga", "Ga", "Ga", "Pt", "Pt", "Pt", "Pt", "Pt", "Pt", "Pt", "Pt"], "cartesian_positions_angstrom": [[2.108, 5.804, -15.515], [2.161, 2.726, -15.469], [5.685, 2.726, -15.314], [5.798, 5.64, -15.279], [3.725, 0.258, -15.189], [0.062, 0.369, -15.139], [0.25, 4.303, -14.65], [5.763, 7.818, -13.819], [3.676, 2.158, -13.508], [3.516, 6.166, -13.433], [5.711, 4.125, -13.114], [1.077, 6.068, -13.105], [1.305, 2.755, -13.038], [0.286, 0.569, -12.544], [5.94, 1.798, -12.236], [2.702, 0.276, -12.095], [5.827, 6.319, -11.993], [4.025, 3.903, -11.307], [1.695, 4.525, -11.458], [7.228, 3.938, -10.985], [4.136, 1.617, -10.537], [3.864, 6.258, -10.538], [7.686, 6.42, -10.45], [0.145, 1.091, -10.059], [5.893, 1.938, -9.033], [2.224, 1.866, -9.056], [1.892, 5.944, -9.105], [5.76, 6.041, -9.091], [1.952, 3.917, -7.739], [5.878, 3.996, -7.709], [5.858, 0.035, -7.544], [2.007, 7.822, -7.576], [3.909, 3.926, -6.293], [3.925, -0.007, -6.178], [0.004, 3.922, -6.294], [0.019, -0.001, -6.226], [3.921, 5.881, -4.852], [3.921, 1.96, -4.852], [0.0, 5.881, -4.852], [0.0, 1.96, -4.852], [5.881, 1.96, -3.465], [5.881, 5.881, -3.465], [1.96, 1.96, -3.465], [1.96, 5.881, -3.465], [5.881, 3.921, -2.079], [5.881, 0.0, -2.079], [1.96, 3.921, -2.079], [1.96, 0.0, -2.079], [0.0, 0.0, -0.693], [0.0, 3.921, -0.693], [3.921, 0.0, -0.693], [3.921, 3.921, -0.693], [0.0, 1.96, 0.693], [0.0, 5.881, 0.693], [3.921, 1.96, 0.693], [3.921, 5.881, 0.693], [1.96, 5.881, 2.079], [1.96, 1.96, 2.079], [5.881, 5.881, 2.079], [5.881, 1.96, 2.079], [1.96, 0.0, 3.465], [1.96, 3.921, 3.465], [5.881, 0.0, 3.465], [5.881, 3.921, 3.465], [3.921, 3.921, 4.852], [3.921, 0.0, 4.852], [7.841, 3.921, 4.852], [7.841, 0.0, 4.852], [3.917, 5.884, 6.249], [3.916, 1.956, 6.248], [7.847, 5.884, 6.25], [7.848, 1.957, 6.25], [5.88, 2.0, 7.62], [1.962, 5.831, 7.648], [5.882, 5.834, 7.622], [1.963, 2.002, 7.648], [5.879, 3.916, 9.043], [1.964, 3.917, 9.085], [5.881, 7.837, 8.95], [1.958, 7.837, 8.983], [3.946, 3.92, 10.504], [7.819, 3.911, 10.492], [3.945, 7.842, 10.432], [7.815, 7.832, 10.434], [5.876, -0.004, 11.807], [1.962, 7.835, 11.727], [3.919, 1.996, 11.884], [-0.003, 1.99, 11.877], [3.927, 5.843, 11.893], [7.832, 5.829, 11.87], [1.961, 3.917, 12.365], [5.875, 3.91, 12.399], [7.869, 7.797, 13.868], [3.893, 7.859, 13.913], [3.897, 3.915, 14.017], [7.86, 3.949, 14.001], [5.866, 6.129, 13.867], [1.945, 1.716, 13.835], [1.973, 6.12, 13.847], [5.887, 1.708, 13.858], [1.964, 3.913, 15.612], [5.871, 3.957, 15.549], [7.859, 5.886, 15.82], [3.891, 5.893, 15.844], [7.816, 1.972, 15.703], [3.937, 1.993, 15.861], [1.946, 7.889, 16.103], [5.879, 7.844, 16.082], [2.011, 2.227, 17.775], [5.854, 2.218, 17.709], [7.835, 3.847, 17.684], [3.929, 3.967, 17.856], [1.968, 5.594, 17.746], [5.884, 5.609, 17.686], [7.848, 7.859, 17.67], [3.899, 7.836, 17.682], [1.966, 7.775, 19.282], [5.865, 7.822, 19.206], [7.909, 1.895, 19.615], [3.856, 1.909, 19.844], [7.835, 5.874, 19.533], [3.897, 5.911, 19.969], [1.908, 3.932, 20.035], [5.873, 3.882, 19.928]]}}, {"contact_face": "(001)", "contact_strains_percent": [4.7, -2.3], "area_angstrom2": 61.5, "formula": "Ga18Ge32Pt36Si36", "electron_barrier_eV": 0.8, "hole_barrier_eV": 0.24, "interface_energy_J_per_m2": 0.06, "rough_electron_barriers_at_the_semiconductors_upper_and_lower_faces_from_the_field_in_its_middle_eV": [0.66, 0.94], "k_mesh": [4, 4, 1], "largest_force_eV_per_angstrom": 0.073, "relaxation_settled": true, "thickest_mixed_layer_angstrom": 1.5, "contact_atoms": 54, "contact_atoms_over_3.6_angstrom_from_the_semiconductors": 28, "structure_from_the_learned_potential": {"lattice_angstrom": [[7.841, 0.0, 0.0], [0.0, 7.841, 0.0], [2.047, 2.536, 36.687]], "species": ["Ga", "Ga", "Pt", "Ga", "Pt", "Ga", "Pt", "Pt", "Pt", "Pt", "Si", "Si", "Pt", "Si", "Ge", "Si", "Pt", "Pt", "Pt", "Ge", "Ge", "Ge", "Si", "Si", "Si", "Si", "Ge", "Ge", "Ge", "Ge", "Si", "Si", "Si", "Si", "Ge", "Ge", "Ge", "Ge", "Si", "Si", "Si", "Si", "Ge", "Ge", "Ge", "Ge", "Si", "Si", "Si", "Si", "Ge", "Ge", "Ge", "Ge", "Si", "Si", "Si", "Si", "Ge", "Ge", "Ge", "Ge", "Si", "Si", "Si", "Si", "Ge", "Ge", "Ge", "Ge", "Si", "Si", "Si", "Si", "Ge", "Ge", "Ge", "Ge", "Si", "Si", "Si", "Si", "Pt", "Pt", "Pt", "Pt", "Ga", "Ga", "Pt", "Pt", "Pt", "Pt", "Pt", "Pt", "Ga", "Ga", "Ga", "Ga", "Pt", "Pt", "Pt", "Pt", "Pt", "Pt", "Ga", "Ga", "Ga", "Ga", "Ga", "Ga", "Pt", "Pt", "Pt", "Pt", "Pt", "Pt", "Pt", "Pt", "Pt", "Pt", "Ga", "Ga"], "cartesian_positions_angstrom": [[3.716, 7.808, -15.06], [3.888, 3.031, -14.906], [1.42, 1.364, -14.859], [7.747, 3.487, -14.703], [6.015, 1.218, -14.698], [0.472, 6.858, -14.44], [2.627, 5.517, -14.655], [5.89, 6.05, -14.245], [5.688, 3.43, -13.143], [2.063, 3.267, -13.036], [3.855, 6.421, -12.856], [6.186, 7.838, -12.653], [4.009, 1.058, -12.534], [1.59, 0.987, -12.52], [7.82, 3.953, -11.685], [3.952, 3.903, -11.512], [5.836, 5.588, -11.39], [2.055, 5.459, -11.388], [0.167, 7.512, -11.285], [3.886, 7.012, -10.381], [7.805, 1.923, -10.247], [3.94, 1.951, -10.124], [1.227, 5.955, -9.182], [6.59, 5.893, -9.152], [1.911, 1.995, -8.879], [5.912, 1.946, -8.831], [1.908, 4.053, -7.668], [5.94, 4.015, -7.642], [1.906, 7.787, -7.65], [5.93, 7.737, -7.634], [3.918, 3.975, -6.302], [3.913, -0.049, -6.29], [0.01, 3.925, -6.214], [0.001, -0.003, -6.212], [3.921, 5.881, -4.852], [3.921, 1.96, -4.852], [0.0, 5.881, -4.852], [0.0, 1.96, -4.852], [5.881, 1.96, -3.465], [5.881, 5.881, -3.465], [1.96, 1.96, -3.465], [1.96, 5.881, -3.465], [5.881, 3.921, -2.079], [5.881, 0.0, -2.079], [1.96, 3.921, -2.079], [1.96, 0.0, -2.079], [0.0, 0.0, -0.693], [0.0, 3.921, -0.693], [3.921, 0.0, -0.693], [3.921, 3.921, -0.693], [0.0, 1.96, 0.693], [0.0, 5.881, 0.693], [3.921, 1.96, 0.693], [3.921, 5.881, 0.693], [1.96, 5.881, 2.079], [1.96, 1.96, 2.079], [5.881, 5.881, 2.079], [5.881, 1.96, 2.079], [1.96, 0.0, 3.465], [1.96, 3.921, 3.465], [5.881, 0.0, 3.465], [5.881, 3.921, 3.465], [3.921, 3.921, 4.852], [3.921, 0.0, 4.852], [7.841, 3.921, 4.852], [7.841, 0.0, 4.852], [3.913, 5.879, 6.243], [3.929, 1.957, 6.246], [7.836, 5.881, 6.244], [7.849, 1.961, 6.25], [1.972, 1.984, 7.648], [5.873, 5.904, 7.641], [5.886, 1.925, 7.653], [1.952, 5.854, 7.643], [1.95, 7.836, 8.96], [5.881, 3.917, 8.958], [5.877, 7.827, 9.082], [1.967, 3.92, 9.072], [0.073, 7.79, 10.502], [7.765, 3.874, 10.482], [4.001, 3.968, 10.5], [3.826, 7.878, 10.496], [3.96, 5.935, 11.979], [3.878, 2.013, 11.949], [7.777, 1.907, 11.949], [7.914, 5.817, 11.946], [1.953, 3.87, 12.091], [5.839, 0.006, 12.107], [1.957, 0.016, 12.167], [5.885, 3.938, 12.144], [0.364, 3.804, 14.044], [4.242, 8.014, 14.091], [7.482, 7.709, 14.001], [3.563, 3.988, 14.053], [1.943, 1.687, 14.104], [5.876, 5.594, 14.066], [5.862, 2.238, 14.031], [1.954, 6.135, 14.039], [3.709, 2.058, 16.12], [-0.014, 5.776, 15.978], [3.984, 5.964, 15.976], [-0.162, 1.837, 15.965], [1.905, -0.057, 16.042], [5.798, 3.866, 16.026], [5.895, -0.012, 15.997], [1.951, 3.994, 16.018], [5.865, 2.162, 17.939], [2.045, 6.298, 18.182], [5.863, 5.695, 17.841], [1.908, 1.604, 18.031], [4.344, 7.913, 18.0], [0.33, 3.776, 17.906], [7.609, 7.693, 17.972], [3.418, 4.159, 18.044], [3.747, 2.021, 19.85], [0.038, 5.802, 19.992], [3.99, 6.057, 20.082], [-0.145, 1.887, 19.901], [1.865, 0.013, 20.274], [5.796, 4.002, 19.644], [6.045, -0.086, 19.965], [1.768, 3.758, 19.968]]}, "structure_relaxed_in_r2scan": {"lattice_angstrom": [[7.841, 0.0, 0.0], [0.0, 7.841, 0.0], [2.025, 2.479, 36.692]], "species": ["Ga", "Ga", "Pt", "Ga", "Pt", "Ga", "Pt", "Pt", "Pt", "Pt", "Si", "Si", "Pt", "Si", "Ge", "Si", "Pt", "Pt", "Pt", "Ge", "Ge", "Ge", "Si", "Si", "Si", "Si", "Ge", "Ge", "Ge", "Ge", "Si", "Si", "Si", "Si", "Ge", "Ge", "Ge", "Ge", "Si", "Si", "Si", "Si", "Ge", "Ge", "Ge", "Ge", "Si", "Si", "Si", "Si", "Ge", "Ge", "Ge", "Ge", "Si", "Si", "Si", "Si", "Ge", "Ge", "Ge", "Ge", "Si", "Si", "Si", "Si", "Ge", "Ge", "Ge", "Ge", "Si", "Si", "Si", "Si", "Ge", "Ge", "Ge", "Ge", "Si", "Si", "Si", "Si", "Pt", "Pt", "Pt", "Pt", "Ga", "Ga", "Pt", "Pt", "Pt", "Pt", "Pt", "Pt", "Ga", "Ga", "Ga", "Ga", "Pt", "Pt", "Pt", "Pt", "Pt", "Pt", "Ga", "Ga", "Ga", "Ga", "Ga", "Ga", "Pt", "Pt", "Pt", "Pt", "Pt", "Pt", "Pt", "Pt", "Pt", "Pt", "Ga", "Ga"], "cartesian_positions_angstrom": [[3.747, 7.787, -15.06], [3.936, 3.113, -14.867], [1.478, 1.424, -14.885], [7.702, 3.468, -14.591], [6.02, 1.392, -14.716], [0.423, 6.972, -14.424], [2.516, 5.54, -14.687], [5.867, 5.943, -14.234], [5.665, 3.389, -12.981], [2.093, 3.308, -13.016], [3.828, 6.398, -12.912], [6.133, 7.829, -12.781], [3.975, 1.053, -12.585], [1.58, 1.03, -12.565], [7.822, 3.988, -11.676], [3.913, 3.953, -11.471], [5.827, 5.66, -11.393], [2.051, 5.53, -11.386], [0.122, 7.561, -11.397], [3.886, 7.095, -10.431], [7.811, 1.948, -10.271], [3.926, 1.962, -10.134], [1.236, 5.903, -9.138], [6.601, 5.878, -9.136], [1.9, 1.964, -8.869], [5.917, 1.908, -8.845], [1.914, 4.019, -7.654], [5.952, 3.991, -7.659], [1.905, 7.755, -7.646], [5.931, 7.712, -7.63], [3.93, 3.972, -6.298], [3.915, -0.048, -6.284], [0.01, 3.92, -6.208], [0.0, -0.007, -6.202], [3.921, 5.881, -4.852], [3.921, 1.96, -4.852], [0.0, 5.881, -4.852], [0.0, 1.96, -4.852], [5.881, 1.96, -3.465], [5.881, 5.881, -3.465], [1.96, 1.96, -3.465], [1.96, 5.881, -3.465], [5.881, 3.921, -2.079], [5.881, 0.0, -2.079], [1.96, 3.921, -2.079], [1.96, 0.0, -2.079], [0.0, 0.0, -0.693], [0.0, 3.921, -0.693], [3.921, 0.0, -0.693], [3.921, 3.921, -0.693], [0.0, 1.96, 0.693], [0.0, 5.881, 0.693], [3.921, 1.96, 0.693], [3.921, 5.881, 0.693], [1.96, 5.881, 2.079], [1.96, 1.96, 2.079], [5.881, 5.881, 2.079], [5.881, 1.96, 2.079], [1.96, 0.0, 3.465], [1.96, 3.921, 3.465], [5.881, 0.0, 3.465], [5.881, 3.921, 3.465], [3.921, 3.921, 4.852], [3.921, 0.0, 4.852], [7.841, 3.921, 4.852], [7.841, 0.0, 4.852], [3.928, 5.88, 6.245], [3.931, 1.958, 6.242], [7.852, 5.883, 6.242], [7.858, 1.963, 6.249], [1.982, 1.99, 7.643], [5.893, 5.91, 7.628], [5.892, 1.933, 7.629], [1.969, 5.863, 7.638], [1.971, 7.846, 8.983], [5.892, 3.922, 8.958], [5.893, 7.841, 9.068], [1.982, 3.93, 9.076], [0.076, 7.794, 10.519], [7.776, 3.88, 10.497], [4.034, 3.981, 10.525], [3.873, 7.884, 10.508], [3.993, 5.948, 11.997], [3.924, 2.019, 11.952], [7.81, 1.915, 11.969], [7.928, 5.823, 11.936], [1.96, 3.836, 12.115], [5.85, 0.029, 12.211], [1.989, 0.027, 12.097], [5.919, 3.943, 12.154], [0.375, 3.873, 14.045], [4.172, 8.019, 14.09], [7.556, 7.683, 13.999], [3.56, 3.978, 14.053], [1.864, 1.647, 14.14], [5.853, 5.541, 14.132], [5.758, 2.303, 14.103], [1.96, 6.164, 14.032], [3.595, 2.042, 16.113], [-0.16, 5.77, 16.009], [3.887, 5.978, 15.961], [-0.24, 1.874, 15.874], [1.771, -0.089, 16.127], [5.656, 3.855, 16.2], [5.86, -0.023, 15.935], [1.913, 4.019, 16.033], [5.905, 2.114, 18.005], [2.035, 6.329, 18.237], [5.818, 5.733, 17.922], [1.882, 1.573, 18.093], [4.354, 7.914, 17.974], [0.299, 3.731, 17.895], [7.482, 7.809, 17.95], [3.371, 4.142, 18.045], [3.745, 2.002, 19.84], [-0.007, 5.824, 19.874], [3.982, 6.046, 20.042], [-0.11, 1.886, 19.992], [1.886, -0.039, 20.433], [5.766, 3.975, 19.698], [6.038, -0.089, 20.029], [1.756, 3.8, 19.97]]}}, {"contact_face": "(130)", "contact_strains_percent": [-0.9, -1.4], "area_angstrom2": 92.2, "formula": "Ga29Ge48Pt50Si52", "electron_barrier_eV": 0.85, "hole_barrier_eV": 0.19, "interface_energy_J_per_m2": 0.13, "rough_electron_barriers_at_the_semiconductors_upper_and_lower_faces_from_the_field_in_its_middle_eV": [0.95, 0.74], "k_mesh": [4, 2, 1], "largest_force_eV_per_angstrom": 0.111, "relaxation_settled": true, "thickest_mixed_layer_angstrom": 1.2, "contact_atoms": 79, "contact_atoms_over_3.6_angstrom_from_the_semiconductors": 45, "structure_from_the_learned_potential": {"lattice_angstrom": [[7.841, 0.0, 0.0], [0.0, 11.762, 0.0], [-0.003, -4.958, 36.649]], "species": ["Ga", "Ga", "Pt", "Pt", "Ga", "Ga", "Pt", "Pt", "Pt", "Pt", "Ga", "Ga", "Ga", "Ga", "Pt", "Pt", "Ga", "Ga", "Pt", "Pt", "Pt", "Pt", "Pt", "Pt", "Si", "Si", "Si", "Si", "Si", "Si", "Ge", "Ge", "Ge", "Ge", "Ge", "Ge", "Si", "Si", "Si", "Si", "Si", "Si", "Ge", "Ge", "Ge", "Ge", "Ge", "Ge", "Si", "Si", "Si", "Si", "Si", "Si", "Ge", "Ge", "Ge", "Ge", "Ge", "Ge", "Si", "Si", "Si", "Si", "Si", "Si", "Ge", "Ge", "Ge", "Ge", "Ge", "Ge", "Si", "Si", "Si", "Si", "Si", "Si", "Ge", "Ge", "Ge", "Ge", "Ge", "Ge", "Si", "Si", "Si", "Si", "Si", "Si", "Ge", "Ge", "Ge", "Ge", "Ge", "Ge", "Si", "Si", "Si", "Si", "Si", "Si", "Ge", "Ge", "Ge", "Ge", "Ge", "Ge", "Si", "Si", "Si", "Si", "Si", "Si", "Ge", "Ge", "Ge", "Ge", "Ge", "Ge", "Si", "Si", "Si", "Pt", "Pt", "Pt", "Pt", "Si", "Ga", "Ga", "Ga", "Pt", "Pt", "Pt", "Pt", "Ga", "Ga", "Pt", "Pt", "Pt", "Pt", "Pt", "Pt", "Pt", "Pt", "Ga", "Ga", "Ga", "Ga", "Pt", "Pt", "Ga", "Ga", "Pt", "Pt", "Pt", "Pt", "Pt", "Pt", "Pt", "Pt", "Ga", "Ga", "Ga", "Ga", "Pt", "Pt", "Ga", "Ga", "Pt", "Pt", "Pt", "Pt", "Pt", "Pt", "Pt", "Pt", "Ga", "Ga"], "cartesian_positions_angstrom": [[7.841, 11.262, -16.5], [3.923, 11.23, -16.436], [3.911, 5.468, -16.676], [7.847, 5.451, -16.683], [1.956, 7.277, -16.127], [5.883, 7.331, -16.11], [1.962, 1.082, -16.279], [5.888, 1.12, -16.229], [7.824, 3.236, -14.976], [3.94, 3.211, -15.02], [1.957, 9.738, -14.539], [5.894, 9.917, -14.533], [3.948, 5.786, -14.182], [7.815, 5.8, -14.191], [7.792, 0.479, -14.121], [3.972, 0.493, -14.104], [1.957, 1.902, -13.755], [5.887, 1.931, -13.633], [1.964, 7.324, -13.497], [5.878, 7.396, -13.493], [1.966, 4.256, -13.136], [5.878, 4.276, -13.085], [7.837, 9.713, -12.981], [3.933, 9.718, -12.992], [3.916, 7.582, -12.017], [7.842, 7.574, -12.023], [0.731, 0.02, -11.875], [3.196, 0.019, -11.866], [3.9, 3.988, -11.78], [0.023, 3.982, -11.789], [0.052, 1.933, -10.476], [3.875, 1.937, -10.472], [0.029, 9.75, -10.439], [3.882, 9.744, -10.442], [3.919, 5.884, -10.324], [7.847, 5.879, -10.329], [5.884, 1.912, -9.132], [5.875, 9.824, -9.111], [1.956, 9.757, -9.041], [1.962, 1.992, -9.017], [1.961, 5.915, -8.967], [5.884, 5.91, -8.98], [5.883, 3.883, -7.677], [5.881, 11.761, -7.67], [1.961, 11.757, -7.661], [5.882, 7.888, -7.637], [1.961, 3.932, -7.606], [1.959, 7.855, -7.583], [3.92, -0.002, -6.26], [3.936, 3.915, -6.248], [3.932, 7.852, -6.23], [0.0, -0.002, -6.26], [-0.014, 3.915, -6.247], [-0.012, 7.852, -6.229], [3.921, 1.96, -4.852], [3.921, 5.881, -4.852], [3.921, 9.802, -4.852], [0.0, 1.96, -4.852], [0.0, 5.881, -4.852], [0.0, 9.802, -4.852], [5.881, 9.802, -3.465], [5.881, 1.96, -3.465], [5.881, 5.881, -3.465], [1.96, 9.802, -3.465], [1.96, 1.96, -3.465], [1.96, 5.881, -3.465], [5.881, 0.0, -2.079], [5.881, 3.921, -2.079], [5.881, 7.841, -2.079], [1.96, 0.0, -2.079], [1.96, 3.921, -2.079], [1.96, 7.841, -2.079], [0.0, 7.841, -0.693], [0.0, 0.0, -0.693], [0.0, 3.921, -0.693], [3.921, 7.841, -0.693], [3.921, 0.0, -0.693], [3.921, 3.921, -0.693], [0.0, 9.802, 0.693], [0.0, 1.96, 0.693], [0.0, 5.881, 0.693], [3.921, 9.802, 0.693], [3.921, 1.96, 0.693], [3.921, 5.881, 0.693], [1.96, 5.881, 2.079], [1.96, 9.802, 2.079], [1.96, 1.96, 2.079], [5.881, 5.881, 2.079], [5.881, 9.802, 2.079], [5.881, 1.96, 2.079], [1.96, 7.841, 3.465], [1.96, 0.0, 3.465], [1.96, 3.921, 3.465], [5.881, 7.841, 3.465], [5.881, 0.0, 3.465], [5.881, 3.921, 3.465], [3.921, 3.921, 4.852], [3.921, 7.841, 4.852], [3.921, 0.0, 4.852], [7.841, 3.921, 4.852], [7.841, 7.841, 4.852], [7.841, 0.0, 4.852], [3.922, 5.889, 6.194], [3.923, 9.818, 6.299], [3.922, 1.934, 6.252], [7.842, 5.888, 6.153], [7.842, 9.804, 6.307], [7.843, 1.943, 6.278], [5.91, 5.89, 7.519], [1.932, 5.89, 7.519], [5.861, 1.869, 7.674], [1.983, 1.868, 7.675], [5.875, 9.843, 7.743], [1.967, 9.844, 7.742], [5.865, 3.936, 8.85], [1.981, 3.936, 8.85], [5.802, 7.778, 8.99], [2.032, 7.779, 8.99], [5.896, 11.765, 9.269], [1.945, 11.764, 9.27], [0.002, 4.059, 10.176], [3.922, 4.598, 10.137], [7.835, 7.611, 10.337], [3.916, 7.208, 10.447], [3.919, 11.696, 10.86], [7.841, 0.252, 10.892], [7.839, 5.768, 11.763], [3.921, 9.433, 11.682], [7.839, 9.782, 11.935], [5.8, 1.583, 11.951], [2.036, 1.588, 11.954], [1.854, 7.994, 12.071], [5.977, 7.997, 12.077], [7.835, 3.039, 12.259], [3.918, 3.42, 12.277], [2.416, 5.455, 12.199], [5.421, 5.452, 12.2], [2.131, 10.714, 12.859], [5.712, 10.719, 12.866], [3.922, 6.843, 13.744], [3.918, 1.028, 13.653], [7.841, 0.792, 13.695], [7.842, 7.246, 14.023], [5.922, 2.998, 14.424], [1.917, 2.997, 14.426], [5.764, 8.585, 14.592], [2.081, 8.578, 14.59], [3.918, 4.496, 14.793], [7.842, 4.688, 14.35], [3.918, 10.404, 15.018], [7.846, 10.115, 14.846], [5.887, 0.407, 15.289], [1.948, 0.403, 15.287], [5.912, 5.894, 15.584], [1.933, 5.906, 15.578], [3.924, 2.169, 16.204], [7.837, 2.035, 16.178], [3.936, 7.921, 16.336], [7.814, 7.912, 16.615], [5.912, 9.974, 16.92], [1.932, 9.939, 16.921], [5.935, 3.692, 17.069], [1.906, 3.697, 17.068], [3.91, 11.403, 17.494], [7.85, 11.443, 17.455], [3.913, 5.4, 17.547], [7.851, 5.38, 17.578], [5.806, 7.279, 17.968], [2.02, 7.285, 17.922], [5.86, 1.186, 17.95], [1.98, 1.2, 17.938], [3.929, 9.188, 18.831], [7.838, 9.302, 18.918], [3.921, 3.019, 18.929], [7.836, 2.993, 18.916], [5.876, 4.908, 19.576], [1.963, 4.892, 19.604], [5.865, 10.569, 20.021], [1.97, 10.546, 20.055]]}, "structure_relaxed_in_r2scan": {"lattice_angstrom": [[7.841, 0.0, 0.0], [0.0, 11.762, 0.0], [-0.001, -4.968, 36.595]], "species": ["Ga", "Ga", "Pt", "Pt", "Ga", "Ga", "Pt", "Pt", "Pt", "Pt", "Ga", "Ga", "Ga", "Ga", "Pt", "Pt", "Ga", "Ga", "Pt", "Pt", "Pt", "Pt", "Pt", "Pt", "Si", "Si", "Si", "Si", "Si", "Si", "Ge", "Ge", "Ge", "Ge", "Ge", "Ge", "Si", "Si", "Si", "Si", "Si", "Si", "Ge", "Ge", "Ge", "Ge", "Ge", "Ge", "Si", "Si", "Si", "Si", "Si", "Si", "Ge", "Ge", "Ge", "Ge", "Ge", "Ge", "Si", "Si", "Si", "Si", "Si", "Si", "Ge", "Ge", "Ge", "Ge", "Ge", "Ge", "Si", "Si", "Si", "Si", "Si", "Si", "Ge", "Ge", "Ge", "Ge", "Ge", "Ge", "Si", "Si", "Si", "Si", "Si", "Si", "Ge", "Ge", "Ge", "Ge", "Ge", "Ge", "Si", "Si", "Si", "Si", "Si", "Si", "Ge", "Ge", "Ge", "Ge", "Ge", "Ge", "Si", "Si", "Si", "Si", "Si", "Si", "Ge", "Ge", "Ge", "Ge", "Ge", "Ge", "Si", "Si", "Si", "Pt", "Pt", "Pt", "Pt", "Si", "Ga", "Ga", "Ga", "Pt", "Pt", "Pt", "Pt", "Ga", "Ga", "Pt", "Pt", "Pt", "Pt", "Pt", "Pt", "Pt", "Pt", "Ga", "Ga", "Ga", "Ga", "Pt", "Pt", "Ga", "Ga", "Pt", "Pt", "Pt", "Pt", "Pt", "Pt", "Pt", "Pt", "Ga", "Ga", "Ga", "Ga", "Pt", "Pt", "Ga", "Ga", "Pt", "Pt", "Pt", "Pt", "Pt", "Pt", "Pt", "Pt", "Ga", "Ga"], "cartesian_positions_angstrom": [[7.852, 11.272, -16.475], [3.91, 11.276, -16.434], [3.918, 5.54, -16.637], [7.843, 5.487, -16.638], [1.959, 7.251, -16.149], [5.877, 7.302, -16.132], [1.953, 1.111, -16.222], [5.892, 1.109, -16.194], [7.82, 3.239, -14.948], [3.938, 3.226, -15.013], [1.954, 9.69, -14.532], [5.895, 9.947, -14.482], [3.952, 5.757, -14.146], [7.808, 5.777, -14.161], [7.805, 0.509, -14.102], [3.958, 0.53, -14.086], [1.957, 1.933, -13.734], [5.887, 1.939, -13.629], [1.968, 7.304, -13.459], [5.871, 7.389, -13.443], [1.965, 4.27, -13.102], [5.876, 4.276, -13.065], [7.84, 9.689, -13.0], [3.929, 9.695, -13.025], [3.902, 7.607, -11.973], [7.854, 7.582, -12.006], [0.736, -0.02, -11.858], [3.191, -0.028, -11.851], [3.905, 3.968, -11.768], [0.016, 3.962, -11.78], [0.048, 1.908, -10.49], [3.876, 1.907, -10.489], [0.035, 9.76, -10.434], [3.88, 9.74, -10.439], [3.92, 5.878, -10.317], [7.842, 5.878, -10.326], [5.882, 1.901, -9.124], [5.877, 9.823, -9.106], [1.958, 9.752, -9.034], [1.961, 1.977, -9.022], [1.959, 5.92, -8.957], [5.883, 5.915, -8.968], [5.882, 3.879, -7.682], [5.881, 11.757, -7.661], [1.96, 11.751, -7.66], [5.882, 7.893, -7.634], [1.96, 3.923, -7.617], [1.958, 7.859, -7.577], [3.919, -0.005, -6.257], [3.935, 3.915, -6.251], [3.932, 7.85, -6.228], [0.002, -0.005, -6.257], [-0.013, 3.915, -6.251], [-0.013, 7.851, -6.227], [3.921, 1.96, -4.852], [3.921, 5.881, -4.852], [3.921, 9.802, -4.852], [0.0, 1.96, -4.852], [0.0, 5.881, -4.852], [0.0, 9.802, -4.852], [5.881, 9.802, -3.465], [5.881, 1.96, -3.465], [5.881, 5.881, -3.465], [1.96, 9.802, -3.465], [1.96, 1.96, -3.465], [1.96, 5.881, -3.465], [5.881, 0.0, -2.079], [5.881, 3.921, -2.079], [5.881, 7.841, -2.079], [1.96, 0.0, -2.079], [1.96, 3.921, -2.079], [1.96, 7.841, -2.079], [0.0, 7.841, -0.693], [0.0, 0.0, -0.693], [0.0, 3.921, -0.693], [3.921, 7.841, -0.693], [3.921, 0.0, -0.693], [3.921, 3.921, -0.693], [0.0, 9.802, 0.693], [0.0, 1.96, 0.693], [0.0, 5.881, 0.693], [3.921, 9.802, 0.693], [3.921, 1.96, 0.693], [3.921, 5.881, 0.693], [1.96, 5.881, 2.079], [1.96, 9.802, 2.079], [1.96, 1.96, 2.079], [5.881, 5.881, 2.079], [5.881, 9.802, 2.079], [5.881, 1.96, 2.079], [1.96, 7.841, 3.465], [1.96, 0.0, 3.465], [1.96, 3.921, 3.465], [5.881, 7.841, 3.465], [5.881, 0.0, 3.465], [5.881, 3.921, 3.465], [3.921, 3.921, 4.852], [3.921, 7.841, 4.852], [3.921, 0.0, 4.852], [7.841, 3.921, 4.852], [7.841, 7.841, 4.852], [7.841, 0.0, 4.852], [3.92, 5.894, 6.197], [3.921, 9.822, 6.293], [3.921, 1.933, 6.252], [7.841, 5.894, 6.158], [7.841, 9.797, 6.312], [7.841, 1.942, 6.284], [5.909, 5.872, 7.518], [1.931, 5.872, 7.518], [5.857, 1.876, 7.676], [1.984, 1.875, 7.676], [5.866, 9.84, 7.742], [1.975, 9.84, 7.741], [5.86, 3.939, 8.874], [1.984, 3.939, 8.873], [5.79, 7.772, 8.981], [2.049, 7.772, 8.981], [5.882, 11.761, 9.257], [1.958, 11.759, 9.257], [0.002, 4.068, 10.174], [3.922, 4.597, 10.145], [7.84, 7.625, 10.292], [3.919, 7.172, 10.478], [3.92, 11.665, 10.828], [7.841, 0.256, 10.864], [7.84, 5.809, 11.727], [3.918, 9.428, 11.676], [7.839, 9.817, 11.94], [5.821, 1.619, 11.951], [2.021, 1.619, 11.949], [1.837, 8.015, 12.054], [6.002, 8.01, 12.055], [7.843, 3.069, 12.27], [3.917, 3.47, 12.312], [2.401, 5.464, 12.209], [5.444, 5.455, 12.226], [2.134, 10.703, 12.879], [5.7, 10.696, 12.881], [3.918, 6.83, 13.746], [3.923, 1.018, 13.559], [7.836, 0.809, 13.684], [7.841, 7.248, 14.015], [5.912, 3.026, 14.413], [1.927, 3.016, 14.419], [5.773, 8.596, 14.58], [2.069, 8.594, 14.579], [3.917, 4.49, 14.844], [7.842, 4.696, 14.331], [3.916, 10.442, 15.038], [7.844, 10.144, 14.869], [5.88, 0.426, 15.258], [1.958, 0.427, 15.253], [5.915, 5.909, 15.574], [1.922, 5.909, 15.575], [3.923, 2.07, 16.164], [7.836, 2.028, 16.165], [3.924, 7.944, 16.307], [7.834, 7.901, 16.608], [5.903, 9.926, 16.939], [1.937, 9.914, 16.946], [5.917, 3.668, 17.04], [1.921, 3.67, 17.044], [3.915, 11.397, 17.492], [7.845, 11.429, 17.416], [3.921, 5.443, 17.536], [7.838, 5.372, 17.573], [5.816, 7.267, 17.94], [2.021, 7.267, 17.917], [5.876, 1.139, 17.966], [1.962, 1.152, 17.958], [3.929, 9.167, 18.818], [7.835, 9.299, 18.907], [3.928, 3.052, 18.806], [7.832, 3.012, 18.873], [5.87, 4.902, 19.613], [1.968, 4.89, 19.598], [5.862, 10.6, 19.973], [1.975, 10.59, 19.999]]}}, {"contact_face": "(110)", "contact_strains_percent": [5.1, 1.0], "area_angstrom2": 92.2, "formula": "Ga33Ge48Pt61Si54", "electron_barrier_eV": 0.84, "hole_barrier_eV": 0.19, "interface_energy_J_per_m2": -0.04, "k_mesh": [6, 2, 1], "largest_force_eV_per_angstrom": 0.064, "relaxation_settled": true, "thickest_mixed_layer_angstrom": 1.8, "contact_atoms": 94, "contact_atoms_over_3.6_angstrom_from_the_semiconductors": 56, "structure_from_the_learned_potential": {"lattice_angstrom": [[3.921, 3.921, 0.0], [-11.762, 11.762, 0.0], [-2.618, 2.355, 39.353]], "species": ["Ga", "Ga", "Pt", "Ga", "Ga", "Pt", "Pt", "Pt", "Pt", "Pt", "Ga", "Ga", "Pt", "Pt", "Ga", "Pt", "Ga", "Pt", "Si", "Pt", "Pt", "Si", "Pt", "Si", "Si", "Pt", "Pt", "Pt", "Si", "Si", "Ge", "Ge", "Ge", "Ge", "Ge", "Ge", "Si", "Si", "Si", "Si", "Si", "Si", "Ge", "Ge", "Ge", "Ge", "Ge", "Ge", "Si", "Si", "Si", "Si", "Si", "Si", "Ge", "Ge", "Ge", "Ge", "Ge", "Ge", "Si", "Si", "Si", "Si", "Si", "Si", "Ge", "Ge", "Ge", "Ge", "Ge", "Ge", "Si", "Si", "Si", "Si", "Si", "Si", "Ge", "Ge", "Ge", "Ge", "Ge", "Ge", "Si", "Si", "Si", "Si", "Si", "Si", "Ge", "Ge", "Ge", "Ge", "Ge", "Ge", "Si", "Si", "Si", "Si", "Si", "Si", "Ge", "Ge", "Ge", "Ge", "Ge", "Ge", "Si", "Si", "Si", "Si", "Si", "Si", "Ge", "Ge", "Ge", "Ge", "Ge", "Ge", "Si", "Si", "Pt", "Pt", "Pt", "Si", "Pt", "Pt", "Pt", "Si", "Ga", "Si", "Si", "Pt", "Pt", "Pt", "Pt", "Pt", "Ga", "Ga", "Ga", "Ga", "Pt", "Pt", "Ga", "Ga", "Ga", "Ga", "Pt", "Pt", "Pt", "Pt", "Pt", "Pt", "Pt", "Pt", "Ga", "Ga", "Ga", "Ga", "Pt", "Pt", "Pt", "Pt", "Ga", "Ga", "Ga", "Ga", "Pt", "Pt", "Pt", "Pt", "Pt", "Pt", "Pt", "Pt", "Ga", "Ga", "Ga", "Ga", "Pt", "Pt", "Pt", "Pt", "Pt", "Pt", "Pt", "Pt", "Ga", "Ga", "Ga", "Ga", "Pt", "Pt", "Pt", "Pt"], "cartesian_positions_angstrom": [[-3.602, 5.228, -16.172], [-0.489, 2.267, -15.956], [-7.729, 12.95, -16.102], [-6.783, 7.998, -15.896], [-9.562, 10.982, -15.76], [-1.502, 7.268, -15.905], [1.601, 4.071, -15.557], [-4.949, 10.268, -15.626], [-4.362, 7.5, -15.269], [-1.377, 4.487, -15.093], [-2.66, 9.172, -14.514], [0.432, 6.225, -14.555], [-10.059, 13.134, -14.388], [-5.185, 12.981, -14.033], [-6.767, 10.046, -13.906], [-1.206, 2.03, -13.558], [-7.659, 13.558, -13.656], [-4.239, 5.235, -13.663], [1.981, 3.588, -13.256], [-6.383, 7.492, -13.212], [-1.814, 6.671, -13.147], [-9.305, 11.291, -12.949], [-4.5, 9.516, -12.802], [-2.098, 4.228, -12.738], [-4.025, 7.251, -12.279], [-11.549, 11.728, -12.214], [-7.024, 11.701, -12.038], [0.053, 3.854, -11.886], [-4.437, 11.949, -11.876], [-0.26, 7.719, -11.624], [-7.701, 13.753, -10.579], [0.071, 1.812, -10.524], [-7.808, 9.921, -10.448], [-4.039, 9.947, -10.398], [-4.036, 5.841, -10.308], [0.062, 5.722, -10.323], [-9.698, 13.718, -9.148], [-9.772, 9.876, -9.057], [-2.074, 9.822, -9.011], [-1.977, 5.84, -9.02], [-1.855, 1.95, -9.022], [-5.934, 9.799, -8.991], [2.009, 3.888, -7.677], [-9.776, 11.814, -7.658], [-5.886, 11.807, -7.657], [-1.994, 7.827, -7.648], [-1.95, 3.899, -7.614], [-5.92, 7.844, -7.595], [-7.876, 7.847, -6.23], [-7.836, 11.774, -6.249], [-0.016, 7.837, -6.251], [-3.935, 7.835, -6.237], [0.024, 0.004, -6.255], [0.036, 3.916, -6.259], [-7.841, 9.802, -4.852], [-7.841, 13.722, -4.852], [-3.921, 5.881, -4.852], [-3.921, 9.802, -4.852], [0.0, 1.96, -4.852], [0.0, 5.881, -4.852], [-5.881, 5.881, -3.465], [-5.881, 9.802, -3.465], [1.96, 5.881, -3.465], [-1.96, 5.881, -3.465], [-9.802, 9.802, -3.465], [1.96, 1.96, -3.465], [-5.881, 7.841, -2.079], [-5.881, 11.762, -2.079], [-1.96, 3.921, -2.079], [-1.96, 7.841, -2.079], [-9.802, 11.762, -2.079], [1.96, 3.921, -2.079], [0.0, 7.841, -0.693], [-3.921, 7.841, -0.693], [0.0, 0.0, -0.693], [0.0, 3.921, -0.693], [-3.921, 11.762, -0.693], [-7.841, 11.762, -0.693], [-3.921, 5.881, 0.693], [-3.921, 9.802, 0.693], [0.0, 1.96, 0.693], [0.0, 5.881, 0.693], [-7.841, 9.802, 0.693], [-7.841, 13.722, 0.693], [1.96, 5.881, 2.079], [-1.96, 5.881, 2.079], [-9.802, 9.802, 2.079], [1.96, 1.96, 2.079], [-5.881, 5.881, 2.079], [-5.881, 9.802, 2.079], [-1.96, 3.921, 3.465], [-1.96, 7.841, 3.465], [-9.802, 11.762, 3.465], [1.96, 3.921, 3.465], [-5.881, 7.841, 3.465], [-5.881, 11.762, 3.465], [0.0, 0.0, 4.852], [0.0, 3.921, 4.852], [-3.921, 11.762, 4.852], [-7.841, 11.762, 4.852], [0.0, 7.841, 4.852], [-3.921, 7.841, 4.852], [-0.059, 1.944, 6.29], [0.055, 5.888, 6.188], [-7.858, 9.794, 6.264], [-7.834, 13.717, 6.249], [-3.89, 5.87, 6.267], [-3.908, 9.814, 6.217], [-1.839, 5.868, 7.58], [-5.858, 9.818, 7.606], [-9.814, 13.67, 7.619], [-5.89, 5.916, 7.642], [-9.821, 9.793, 7.696], [1.872, 5.843, 7.736], [-1.979, 7.832, 8.945], [-5.626, 7.882, 9.002], [-6.0, 11.728, 9.04], [-1.797, 3.945, 9.072], [-9.868, 11.755, 9.08], [1.779, 3.768, 9.096], [-3.724, 5.101, 10.184], [-0.202, 0.626, 10.398], [-3.784, 7.453, 10.539], [-7.913, 11.942, 10.53], [-0.041, 3.081, 10.698], [-4.475, 11.66, 10.886], [-6.38, 8.952, 11.078], [-0.945, 7.127, 11.154], [-9.029, 14.301, 11.553], [0.287, 5.207, 11.67], [-2.26, 3.63, 11.959], [-8.227, 10.143, 11.995], [-2.404, 8.59, 12.346], [-10.338, 11.427, 11.92], [-4.215, 9.992, 12.49], [-6.028, 12.54, 12.556], [-3.955, 5.459, 12.644], [2.472, 5.256, 12.628], [-5.778, 7.354, 12.836], [0.901, 2.908, 13.18], [-1.508, 5.924, 13.437], [-8.509, 12.601, 13.356], [-6.704, 10.119, 13.777], [-3.412, 7.634, 14.285], [-11.167, 11.483, 14.249], [-8.467, 8.481, 14.542], [-2.362, 2.5, 14.673], [-5.359, 5.28, 14.817], [-4.3, 10.034, 15.331], [-7.049, 13.129, 15.311], [2.114, 3.923, 15.165], [-0.719, 6.655, 15.656], [-6.016, 7.8, 15.34], [-8.832, 10.986, 15.497], [0.088, 1.985, 15.351], [-2.878, 4.894, 15.436], [-3.014, 7.732, 16.777], [-6.383, 10.783, 16.461], [-9.245, 13.522, 16.572], [-0.216, 4.355, 16.39], [-5.071, 5.791, 17.238], [-8.182, 8.552, 17.146], [-11.129, 11.6, 17.173], [-2.193, 2.792, 17.302], [-5.831, 8.048, 17.978], [-8.895, 10.86, 18.117], [-0.033, 2.026, 18.303], [-2.729, 5.142, 18.084], [-3.924, 9.774, 18.01], [-6.95, 12.83, 18.097], [1.813, 3.924, 17.921], [-0.977, 7.093, 18.351], [-3.68, 7.225, 19.341], [-6.617, 10.207, 19.07], [-9.516, 13.119, 19.273], [-0.634, 4.355, 19.372], [-1.782, 9.203, 19.702], [-4.8, 12.082, 19.639], [-7.568, 14.972, 19.698], [1.16, 6.248, 19.761], [-4.184, 9.724, 20.717], [-7.159, 12.642, 20.902], [1.992, 4.015, 20.611], [-1.233, 6.668, 21.04], [-6.192, 7.799, 20.598], [-9.051, 10.632, 20.728], [0.04, 2.025, 20.957], [-3.18, 4.734, 20.675], [-3.505, 7.471, 21.866], [-6.521, 10.291, 21.706], [-9.448, 13.149, 22.059], [-0.608, 4.419, 22.048], [-1.492, 9.232, 22.266], [-4.649, 12.159, 22.244], [-7.508, 15.198, 22.349], [1.495, 6.396, 22.349]]}, "structure_relaxed_in_r2scan": {"lattice_angstrom": [[3.921, 3.921, 0.0], [-11.762, 11.762, 0.0], [-2.648, 2.326, 39.397]], "species": ["Ga", "Ga", "Pt", "Ga", "Ga", "Pt", "Pt", "Pt", "Pt", "Pt", "Ga", "Ga", "Pt", "Pt", "Ga", "Pt", "Ga", "Pt", "Si", "Pt", "Pt", "Si", "Pt", "Si", "Si", "Pt", "Pt", "Pt", "Si", "Si", "Ge", "Ge", "Ge", "Ge", "Ge", "Ge", "Si", "Si", "Si", "Si", "Si", "Si", "Ge", "Ge", "Ge", "Ge", "Ge", "Ge", "Si", "Si", "Si", "Si", "Si", "Si", "Ge", "Ge", "Ge", "Ge", "Ge", "Ge", "Si", "Si", "Si", "Si", "Si", "Si", "Ge", "Ge", "Ge", "Ge", "Ge", "Ge", "Si", "Si", "Si", "Si", "Si", "Si", "Ge", "Ge", "Ge", "Ge", "Ge", "Ge", "Si", "Si", "Si", "Si", "Si", "Si", "Ge", "Ge", "Ge", "Ge", "Ge", "Ge", "Si", "Si", "Si", "Si", "Si", "Si", "Ge", "Ge", "Ge", "Ge", "Ge", "Ge", "Si", "Si", "Si", "Si", "Si", "Si", "Ge", "Ge", "Ge", "Ge", "Ge", "Ge", "Si", "Si", "Pt", "Pt", "Pt", "Si", "Pt", "Pt", "Pt", "Si", "Ga", "Si", "Si", "Pt", "Pt", "Pt", "Pt", "Pt", "Ga", "Ga", "Ga", "Ga", "Pt", "Pt", "Ga", "Ga", "Ga", "Ga", "Pt", "Pt", "Pt", "Pt", "Pt", "Pt", "Pt", "Pt", "Ga", "Ga", "Ga", "Ga", "Pt", "Pt", "Pt", "Pt", "Ga", "Ga", "Ga", "Ga", "Pt", "Pt", "Pt", "Pt", "Pt", "Pt", "Pt", "Pt", "Ga", "Ga", "Ga", "Ga", "Pt", "Pt", "Pt", "Pt", "Pt", "Pt", "Pt", "Pt", "Ga", "Ga", "Ga", "Ga", "Pt", "Pt", "Pt", "Pt"], "cartesian_positions_angstrom": [[-3.594, 5.31, -16.07], [-0.444, 2.36, -15.92], [-7.814, 13.116, -16.142], [-6.677, 8.129, -15.821], [-9.692, 10.983, -15.821], [-1.369, 7.166, -15.978], [1.697, 3.871, -15.547], [-4.917, 10.358, -15.596], [-4.216, 7.619, -15.226], [-1.42, 4.521, -14.819], [-2.425, 9.308, -14.424], [0.587, 6.078, -14.808], [-10.049, 13.023, -14.327], [-5.142, 12.964, -14.007], [-6.694, 10.113, -13.822], [-1.177, 1.848, -13.57], [-7.641, 13.513, -13.672], [-3.961, 5.374, -13.516], [2.013, 3.47, -13.205], [-6.268, 7.612, -13.149], [-1.868, 7.125, -13.23], [-9.296, 11.22, -12.934], [-4.389, 9.653, -12.862], [-2.117, 3.876, -12.642], [-3.986, 7.422, -12.146], [-11.535, 11.607, -12.111], [-7.085, 11.739, -11.963], [0.056, 3.746, -11.879], [-4.402, 11.991, -11.864], [-0.317, 7.73, -11.575], [-7.677, 13.706, -10.447], [0.098, 1.719, -10.47], [-7.827, 9.926, -10.389], [-4.026, 9.938, -10.404], [-4.013, 5.857, -10.282], [0.022, 5.674, -10.374], [-9.694, 13.711, -9.083], [-9.742, 9.868, -8.966], [-2.066, 9.832, -9.0], [-1.966, 5.841, -9.004], [-1.892, 1.926, -9.048], [-5.92, 9.791, -8.985], [1.985, 3.895, -7.654], [-9.785, 11.812, -7.6], [-5.868, 11.782, -7.628], [-1.992, 7.831, -7.64], [-1.964, 3.881, -7.63], [-5.917, 7.846, -7.585], [-7.862, 7.842, -6.216], [-7.825, 11.77, -6.231], [-0.015, 7.838, -6.25], [-3.934, 7.832, -6.232], [0.006, 0.005, -6.238], [0.012, 3.914, -6.255], [-7.841, 9.802, -4.852], [-7.841, 13.722, -4.852], [-3.921, 5.881, -4.852], [-3.921, 9.802, -4.852], [0.0, 1.96, -4.852], [0.0, 5.881, -4.852], [-5.881, 5.881, -3.465], [-5.881, 9.802, -3.465], [1.96, 5.881, -3.465], [-1.96, 5.881, -3.465], [-9.802, 9.802, -3.465], [1.96, 1.96, -3.465], [-5.881, 7.841, -2.079], [-5.881, 11.762, -2.079], [-1.96, 3.921, -2.079], [-1.96, 7.841, -2.079], [-9.802, 11.762, -2.079], [1.96, 3.921, -2.079], [0.0, 7.841, -0.693], [-3.921, 7.841, -0.693], [0.0, 0.0, -0.693], [0.0, 3.921, -0.693], [-3.921, 11.762, -0.693], [-7.841, 11.762, -0.693], [-3.921, 5.881, 0.693], [-3.921, 9.802, 0.693], [0.0, 1.96, 0.693], [0.0, 5.881, 0.693], [-7.841, 9.802, 0.693], [-7.841, 13.722, 0.693], [1.96, 5.881, 2.079], [-1.96, 5.881, 2.079], [-9.802, 9.802, 2.079], [1.96, 1.96, 2.079], [-5.881, 5.881, 2.079], [-5.881, 9.802, 2.079], [-1.96, 3.921, 3.465], [-1.96, 7.841, 3.465], [-9.802, 11.762, 3.465], [1.96, 3.921, 3.465], [-5.881, 7.841, 3.465], [-5.881, 11.762, 3.465], [0.0, 0.0, 4.852], [0.0, 3.921, 4.852], [-3.921, 11.762, 4.852], [-7.841, 11.762, 4.852], [0.0, 7.841, 4.852], [-3.921, 7.841, 4.852], [-0.062, 1.942, 6.279], [0.046, 5.886, 6.167], [-7.868, 9.781, 6.255], [-7.84, 13.722, 6.244], [-3.887, 5.867, 6.255], [-3.917, 9.814, 6.206], [-1.842, 5.823, 7.566], [-5.871, 9.782, 7.585], [-9.817, 13.678, 7.602], [-5.897, 5.853, 7.614], [-9.827, 9.775, 7.692], [1.859, 5.817, 7.704], [-1.915, 7.775, 8.932], [-5.549, 7.812, 8.916], [-6.068, 11.68, 9.024], [-1.834, 3.905, 9.045], [-9.879, 11.766, 9.056], [1.751, 3.79, 9.077], [-3.758, 4.982, 10.181], [-0.224, 0.469, 10.394], [-3.727, 7.354, 10.513], [-7.97, 12.074, 10.555], [-0.125, 3.024, 10.7], [-4.456, 11.548, 10.799], [-6.318, 8.745, 11.001], [-0.974, 6.987, 11.236], [-8.111, 14.447, 12.145], [0.398, 5.134, 11.511], [-2.324, 3.628, 11.996], [-8.172, 10.1, 11.663], [-2.473, 8.54, 12.344], [-10.224, 12.614, 12.041], [-4.275, 9.961, 12.493], [-5.904, 12.557, 12.418], [-4.065, 5.442, 12.604], [2.485, 5.289, 12.605], [-5.867, 7.339, 12.949], [1.208, 3.011, 13.136], [-1.625, 5.991, 13.503], [-8.249, 12.234, 13.531], [-6.877, 10.0, 13.622], [-3.538, 7.65, 14.31], [-11.004, 11.57, 14.227], [-8.589, 8.45, 14.605], [-2.337, 2.583, 14.651], [-5.444, 5.247, 14.837], [-4.554, 9.998, 15.296], [-7.072, 13.287, 15.455], [2.204, 4.021, 15.181], [-0.672, 6.625, 15.669], [-6.165, 7.701, 15.406], [-8.728, 10.931, 15.625], [0.14, 2.074, 15.302], [-2.986, 4.995, 15.434], [-3.074, 7.748, 16.794], [-6.387, 10.925, 16.612], [-9.3, 13.599, 16.596], [-0.161, 4.36, 16.374], [-5.171, 5.752, 17.29], [-8.23, 8.603, 17.232], [-11.079, 11.695, 17.204], [-2.177, 2.902, 17.269], [-5.915, 8.038, 18.035], [-8.868, 10.944, 18.22], [-0.041, 2.095, 18.32], [-2.756, 5.201, 18.076], [-4.042, 9.811, 17.968], [-6.91, 12.975, 18.275], [1.853, 4.022, 17.928], [-0.989, 7.078, 18.377], [-3.772, 7.281, 19.327], [-6.61, 10.274, 19.14], [-9.523, 13.2, 19.304], [-0.61, 4.388, 19.368], [-1.757, 9.178, 19.754], [-4.807, 12.109, 19.758], [-7.507, 15.096, 19.786], [1.13, 6.289, 19.73], [-4.075, 9.806, 20.685], [-7.288, 12.725, 21.042], [2.007, 4.054, 20.637], [-1.325, 6.873, 21.15], [-6.216, 7.977, 20.707], [-8.996, 10.546, 20.765], [0.041, 2.084, 20.989], [-3.121, 4.798, 20.612], [-3.606, 7.481, 21.911], [-6.479, 10.364, 21.755], [-9.483, 13.327, 22.197], [-0.699, 4.467, 21.947], [-1.337, 9.482, 22.258], [-4.69, 12.153, 22.462], [-7.386, 15.293, 22.393], [1.42, 6.487, 22.289]]}}], "notes_on_the_results": {"notes": ["at hole barriers under 0.13 eV the Fermi level is inside r²SCAN's own valence band, whose holes may hold the barrier up", "in 3 of its 4 cells the two crystals have mixed, so the interface isn't abrupt: the barrier there is that of the mixed layer found, and not of the contact's own crystal and face, and the interface energy includes the heat of that reaction, as far as this thin cell and short search let it go", "the search could add or remove atoms at the chemical potentials given, as if from a reservoir, and the interface energy includes what that gained; had the two crystals been their only source, with pure elements left over, the same cells would give 0.29 J/m², or less if those elements reacted in turn"]}, "run_times": ["structure search with the learned potential PET-MAD, 6 runs (122 to 196 atoms): 539 to 949 s each on 16 vCPUs (AMD EPYC).", "r²SCAN relaxation in our DFT code, 4 runs (122 to 196 atoms): 149 to 941 s each on 16 vCPUs (AMD EPYC, Intel Xeon).", "r²SCAN single point in our DFT code (124 atoms): 889 s on 16 vCPUs (Intel Xeon).", "r²SCAN single point in our DFT code, 2 runs (122 to 179 atoms): 133 to 233 s each on 16 vCPUs (AMD EPYC, Intel Xeon).", "r²SCAN single point in our DFT code (196 atoms): 209 s on 60 vCPUs (Intel Xeon)."]}